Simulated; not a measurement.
{"formula": "V3OF11", "space_group": "P2_1", "property": "relaxed structure and formation energy", "method": {"name": "r²SCAN+U+rVV10 (U = 1 eV on V)", "program": "dft", "known_error": "On oxides and halides with a U in our tests, it missed measured formation enthalpies by 0.03 eV per atom and volumes by 2% on average; but in 131 F-rich crystals, r²SCAN+rVV10, mostly without a U, made every volume smaller than the measured one, by 6% on average. Its competing phases and elements may have used any of our builds. Put on one zero, their energies agreed within 0.13 meV per atom in nine of ten, but about one magnetic run in fifty ended in another state."}, "notes": ["The energies of the metals with a U, and of O₂, F₂ and Cl₂, each have a shift that is fitted to measured formation enthalpies.", "In our tests on fluorides of Cr and Co, the method favoured the metal's higher valence by about 0.2 eV per metal atom, which bears on the energy above the hull.", "A label such as V1 counts that element's sites, in the structure's order.", "The formation energy is relative to V's fitted energy, O₂'s fitted energy and F₂'s fitted energy.", "In our tests on five chlorides and bromides, the gap in r²SCAN with a U was up to 1.5 eV too narrow. We have tested no fluoride, whose gap may be several eV too narrow.", "r²SCAN+U+rVV10 can choose the wrong magnetic order, or give one to a crystal that really has none.", "A U can give moments to a compound with one d electron that really has none, as it does the metal SrVO₃, and VO₂, whose ions really pair."], "caution": "Some of these results are doubtful; see the notes after them.", "structure": {"cell": {"a": 5.346, "b": 4.954, "c": 13.866, "beta": 98.47}, "sites": [["V", "2a", 0.1084, 0, 0.1646], ["V", "2a", 0.2501, 0.4839, 0.5], ["V", "2a", 0.3622, 0.0139, 0.8291], ["O", "2a", 0.1055, 0.181, 0.7995], ["F", "2a", 0.0593, 0.8544, 0.0502], ["F", "2a", 0.0664, 0.7935, 0.5345], ["F", "2a", 0.1064, 0.0953, 0.2846], ["F", "2a", 0.2287, 0.5997, 0.3816], ["F", "2a", 0.2136, 0.6946, 0.8685], ["F", "2a", 0.2791, 0.2953, 0.1311], ["F", "2a", 0.2706, 0.3563, 0.617], ["F", "2a", 0.4015, 0.8565, 0.7203], ["F", "2a", 0.4153, 0.7967, 0.2002], ["F", "2a", 0.4363, 0.1727, 0.4654], ["F", "2a", 0.446, 0.0987, 0.9507]], "relaxed_in": "r²SCAN+U+rVV10 (U = 1 eV on V)", "before_relaxation": {"source": "a calculated one from the Materials Project", "space_group": "P2_1", "cell": {"a": 5.335, "b": 5.102, "c": 13.993, "beta": 99.82}, "sites": [["V", "2a", 0.1002, 0, 0.1655], ["V", "2a", 0.25, 0.4893, 0.5001], ["V", "2a", 0.3709, 0.0165, 0.8305], ["O", "2a", 0.114, 0.1945, 0.8084], ["F", "2a", 0.0463, 0.8893, 0.0461], ["F", "2a", 0.0687, 0.798, 0.5275], ["F", "2a", 0.1164, 0.0746, 0.288], ["F", "2a", 0.2128, 0.5776, 0.3784], ["F", "2a", 0.2171, 0.7018, 0.8623], ["F", "2a", 0.2774, 0.2933, 0.1402], ["F", "2a", 0.2833, 0.3864, 0.6201], ["F", "2a", 0.3871, 0.8866, 0.7161], ["F", "2a", 0.406, 0.7947, 0.1947], ["F", "2a", 0.4347, 0.1785, 0.4725], ["F", "2a", 0.4721, 0.0747, 0.9539]]}}, "values": {"formation_energy_eV_per_atom": -2.874, "energy_above_hull_meV_per_atom": 13, "band_gap_eV": 1.8, "gap_is_direct": false, "least_direct_gap_eV": 1.84, "density_g_per_cm3": 3.45, "volume_Å3_per_atom": 12.11, "magnetic_order": "ferrimagnetic", "kind_of_order_is_decided_in_this_method": false, "net_moment_μB_per_formula_unit": 1.0, "dimensions_of_bonding": 2, "is_polar": true, "nearest_neighbours_Å": {"V–O": 1.6, "V–F": 1.73}, "neighbours": {"V1": "5 F at 1.73 to 1.97 Å and 1 O at 2.05 Å [VF₅O octahedron, uneven bonds, angles 83 to 97°]", "V2": "6 F (2 at 1.73, 2 at 1.92 and 2 at 1.93 Å) [VF₆ octahedron, uneven bonds]", "V3": "1 O at 1.60 Å and 5 F (4 at 1.73 to 1.92 and 1 at 2.20 Å) [VOF₅ octahedron, uneven bonds, angles 78 to 103°]", "O": "2 V at 1.60 and 2.05 Å (145° apart)", "F1, F3, F4, F7, F8 and F11": "1 V at 1.73 to 1.74 Å", "F2, F5, F9 and F10": "2 V at 1.89 to 1.97 Å (137 to 149° apart)", "F6": "2 V at 1.82 and 2.20 Å (141° apart)"}, "shortest_distances_of_other_pairs_Å": {"V–V": 3.49}, "lowest_mixture_of_other_formulas": [{"formula": "VF4", "space_group": "P2_1/c", "share_of_atoms": 0.667, "formation_energy_eV_per_atom": -2.982}, {"formula": "VOF3", "space_group": "P2_1/c", "share_of_atoms": 0.333, "formation_energy_eV_per_atom": -2.7, "structure_is_from": "our own calculations"}], "energy_above_that_mixture_meV_per_atom": 13}, "notes_on_the_results": {"notes": ["DFT reaches this structure both by itself and after a learned potential has taken the relaxation's first steps. No distortion of lower symmetry was looked for, except any that an order of spins or orbitals brings, so the crystal may be unstable against one.", "The hull is built from a list of measured and predicted phases of these elements, in the same method. Most of those were relaxed by a learned potential and then loosely by DFT, which in a few left the potential's cell as it was. Where a further search of such a phase's structure and magnetic order ended lower and lowers the hull, that result counts.", "Through their 1 O and 5 F, V1 and V3 each share corners with 4 V (V–O/F–V 137 to 149°). Through its 6 F, V2 shares corners with 4 V (V–F–V 142°).", "The strongest bonds, judged by their lengths, form layers, and the shortest contact between those is F–F at 2.83 Å.", "Another structure of this formula, one from the Materials Project in space group Pc, lies 7 meV per atom below the crystal. That structure has a formation energy of −2.881 eV per atom and 12.1 Å³ per atom, and is listed with 30 atoms in its primitive cell. On its own mesh of k-points, that structure's gap is 2.0 eV in r²SCAN+U+rVV10 (a full calculation may find another magnetic order, and a gap that differs by about 1 eV).", "The magnetic order is undecided, since the lowest states are too close to rank with confidence.", "Occupations of the d shells' natural orbitals, out of 1 for each spin, with U = 1 eV on V: V1, majority 0.97, 0.33, 0.24, 0.23, 0.22 and minority 0.29, 0.22, 0.20, 0.18, 0.10; V2, majority 0.98, 0.32, 0.23, 0.22, 0.21 and minority 0.29, 0.21, 0.19, 0.18, 0.09; V3, majority 0.37, 0.33, 0.32, 0.29, 0.22 and minority 0.36, 0.32, 0.29, 0.28, 0.22.", "The electrons with a U may settle in several states, and this is the lowest that a search found in this cell.", "The band gap is indirect, from a point near k = (0.43, 0.25, −0.65) to Γ. Both edges of the gap belong to the majority spin. The least direct gap within one spin lies at a point near k = (0.39, 0.33, 0.06). Here k is in the reciprocal axes of the conventional cell."]}, "run_times": {"relaxation_and_ground_state": ["The learned potential PET-OMat, first guess at the structure, which DFT may not use (30 atoms): 14 s on 4 vCPUs (Intel Xeon).", "r²SCAN+U+rVV10 single point, 27 runs: from 8 s (30 atoms, 32 k-points, light settings) to 69 s (60 atoms, 16 k-points, spin-polarised, light settings) on 16 vCPUs, summing to 13 min.", "r²SCAN+U+rVV10 search for the lowest filling of the orbitals, 2 runs (30 atoms, 9 k-points, spin-polarised, light settings): 2.9 to 3.1 min each on 4 vCPUs (Intel Xeon).", "r²SCAN+U+rVV10 search for the lowest filling of the orbitals (30 atoms, 9 k-points, spin-polarised, light settings): 17 s on 16 vCPUs (AMD EPYC).", "r²SCAN+U+rVV10 relaxation, 6 runs (30 atoms, spin-polarised): from 15 s (32 k-points, 2 steps) to 2.9 min (112 k-points, 6 steps) on 16 vCPUs, summing to 9.2 min.", "r²SCAN+U+rVV10 single point with band energies, 2 runs (30 atoms, 112 k-points, spin-polarised): 68 s (bands at 52 k-points) and 91 s (bands at 107 k-points) on 16 vCPUs (AMD EPYC).", "Together these used 7.1 vCPU-hours."]}}